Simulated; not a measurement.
{"formula": "PtAuIn2", "space_group": "P-3m1", "property": "surface energy and work function", "of": {"face": "(1 0 -1 1)", "termination": "half a plane of Pt, with In at 1.34 Å beneath it as cut"}, "method": {"name": "r²SCAN on a slab", "program": "dft", "known_error": "In our r²SCAN tests, work functions were 0.2 eV too low on average and up to 0.7 (37 faces of 16 crystals), and five elements' mean surface energies within 21% of measurement; compounds' are untested."}, "notes": ["The surface stress is rough: in our test on one face of a metal, it went from 0.8 to 1.9 N/m with the mesh and the thickness.", "The cut leaves half of one plane on each side, and a face that ends in a whole plane can have very different values.", "The cut breaks 10.7 Pt–In (2.76 Å), 7.1 Au–In (2.87 Å), 3.6 In–In (3.51 Å) and 3.6 Pt–Au (2.74 Å) bonds per nm², for the two new faces together.", "The slab is bare and stoichiometric. A learned potential (PET-OMat) chose its cut and starting positions, from which r²SCAN relaxed it. A reconstruction may have been missed, and no other thickness was tried.", "The values leave out spin–orbit coupling."], "structure": {"cell": {"a": 4.249, "c": 5.471}, "sites": [["Pt", "1a", 0, 0, 0], ["Au", "1b", 0, 0, 0.5], ["In", "2d", "1/3", "2/3", 0.2293]], "relaxed_in": "r²SCAN", "starting_structure": "a guess, made by putting other elements into another crystal's structure, and relaxing or resizing it with learned potentials", "slab": {"atoms": 40, "thickness_A": 15.3, "surface_cell": {"a": 6.93, "b": 8.5, "gamma": 107.9}}}, "values": {"surface_energy_J_per_m2": 1.05, "work_function_eV": 4.42, "tensile_surface_stress_averaged_over_directions_N_per_m": 0.3, "outer_atoms_move_out_from_slab_middle_A": {"Pt": -0.27}}, "ground_state": {"method": "r²SCAN", "program": "dft", "energy_above_hull_meV_per_atom": 0, "magnetic_order": "none"}, "notes_on_the_results": {"notes": ["Another cut of this face gives 1.07 J/m², as the mean of its two sides."]}, "run_times": {"this_property": ["The learned potential PET-OMat, first guess at the structure, which DFT may not use (4 atoms): 10 s on 4 vCPUs (AMD EPYC).", "The learned potential PET-OMat, screening and relaxations of candidate slabs, 3 runs (at most 112 atoms): from 24 s (1 face) to 2.4 min (12 faces) on 16 vCPUs, summing to 3.3 min.", "r²SCAN relaxation in a fixed cell, 5 runs (cell with vacuum): from 24 s (16 atoms, 63 k-points, 4 steps) to 2.5 min (40 atoms, 30 k-points, 5 steps) on 16 vCPUs (Intel Xeon), summing to 6.4 min.", "r²SCAN single point, 6 runs: from 26 s (8 atoms, 1,248 k-points) to 2.9 min (40 atoms, 56 k-points, cell with vacuum) on 16 vCPUs, summing to 7.0 min.", "r²SCAN single point, 4 runs: from 18 s (4 atoms, 2,028 k-points) to 74 s (4 atoms, 2,288 k-points) on 4 vCPUs (Intel Xeon), summing to 3.2 min.", "Together these used 4.7 vCPU-hours.", "These runs were for 5 cuts of its faces together."]}}